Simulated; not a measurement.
{"formula": "MnRh5S8", "space_group": "F-43m", "property": "magnetic ordering temperature, exchange couplings and magnons", "method": {"name": "r²SCAN linear response, with a classical Monte Carlo", "program": "The DFT code and UppASD 6.0.2", "known_error": "On insulators it came within a fifth of the measured ordering temperature for 10 of 16 in our first test, but within a quarter for only 3 of 11 in a second, where it gave 0.5 to 5 times the measured one."}, "notes": ["The spins are turned slightly, with all the electrons free to relax, and the energy is mapped on E = −Σ J e·e over pairs of unit vectors, so a positive J favours parallel spins.", "In a ferrimagnet the Curie–Weiss temperature describes only the susceptibility far above the transition, and says little about the transition itself.", "The magnons are from linear spin-wave theory without anisotropy.", "The response is on a k-mesh of 125 points, with 152 empty bands and a smearing of 0.05 eV.", "Moments on 4d and 5d elements, here Rh, often shrink when they're turned far, which this model leaves out. Of the insulators on which we first tested this response against measurement, only one had such spins.", "The Curie–Weiss temperature is much rougher than an ordering temperature, and can have the wrong sign where couplings compete.", "A coupling's neighbours are the number of such pairs that an atom of its first site has, on average.", "For Cr, Mn, Fe and Ni, r²SCAN's couplings are about 1.1 to 1.7 times too strong (judging by Alaei et al., arXiv:2504.15764). Classical spins order too low, which partly hides that in the temperature.", "An element's sites are numbered as they come in the structure.", "The remaining notes are on the crystal's structure and ground state.", "r²SCAN can choose the wrong magnetic order, or give one to a crystal that really has none."], "caution": "Some of these results are doubtful; see the notes after them.", "values": {"curie_temperature_K": 469, "mean_field_temperature_K": 550, "curie_weiss_temperature_K": -303, "model_keeps_the_order": true, "magnon_bandwidth_meV": 127, "spin_wave_stiffness_meV_Å2": 2100, "exchange_stiffness_pJ_per_m": 6.9, "mean_spins_with_what_they_induce_μB": {"Mn": 4.32, "Rh1": 2.3}, "chief_couplings": [{"pair": "Mn–Rh1", "distance_Å": 4.3, "neighbours": 4, "spins": "opposed", "J_meV": -17.4}, {"pair": "Mn–Rh1", "distance_Å": 8.23, "neighbours": 12, "spins": "opposed", "J_meV": -4.5}, {"pair": "Mn–Mn", "distance_Å": 7.02, "neighbours": 12, "spins": "parallel", "J_meV": 0.5}, {"pair": "Mn–Mn", "distance_Å": 9.93, "neighbours": 6, "spins": "parallel", "J_meV": 4.3}, {"pair": "Rh1–Rh1", "distance_Å": 7.02, "neighbours": 12, "spins": "parallel", "J_meV": 1.2}, {"pair": "Rh1–Rh1", "distance_Å": 9.93, "neighbours": 6, "spins": "parallel", "J_meV": 1.4}]}, "structure": {"cell": {"a": 9.928}, "sites": [["Mn", "4a", 0, 0, 0], ["Rh", "4c", 0.25, 0.25, 0.25], ["Rh", "16e", 0.6245, 0.6245, 0.6245], ["S", "16e", 0.3861, 0.3861, 0.3861], ["S", "16e", 0.8634, 0.8634, 0.8634]], "relaxed_in": "r²SCAN", "starting_structure": "a calculated one from the Alexandria database"}, "ground_state": {"method": "r²SCAN", "program": "dft", "energy_above_hull_meV_per_atom": 53, "magnetic_order": "ferrimagnetic"}, "notes_on_the_results": {"notes": ["In this calculation it is an insulator, with a gap of 0.40 eV. That is judged on a k-mesh, between whose points so narrow a gap may close.", "All of one atom's couplings add up to: Mn +143, Rh1 +141 meV. In such a sum each counts as positive where it favours this order. The model fades them out between 7 and 14 Å, and each sum is of the faded ones, though the chief couplings are given whole. In the model, parallel spins lie 121 meV per spin above this order, with the structure held.", "In the model this order is stable against every small turn, so no spiral, canting or other order lies lower.", "With the same couplings, quantum spins that all had one S would have mean-field and Curie–Weiss temperatures (S + 1)/S times as large as these classical ones. But the model's moments differ in size, and if the real spins do too, no such factor holds.", "The remaining notes are on the crystal's structure and ground state.", "Calculated moments can open a gap as narrow as this crystal's in one that is really a metal, as r²SCAN's do in TaSe₂, though a real gap may also be wider.", "The ground state leaves out spin–orbit coupling, which is strong on Rh, and can change or remove the moments, and with them the order and any gap."]}, "run_times": {"this_property": ["r²SCAN single point with exchange couplings (14 atoms, 5×5×5 k-mesh, spin-polarised): 80 s on 16 vCPUs (AMD EPYC).", "UppASD, classical Heisenberg Monte Carlo temperature scan with the model's ground state and spin waves (2 spins and 86 couplings per cell, supercells of some thousands of spins): 26 s on 16 vCPUs (AMD EPYC).", "Together these used 28 vCPU-minutes."]}}